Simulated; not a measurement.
{"formula": "CaTaVIr2", "space_group": "I-4m2", "property": "plasma frequency and Fermi velocity", "method": {"name": "r²SCAN", "program": "The DFT code and BoltzTraP2 26.3.1", "known_error": "In our tests on 28 metals, its plasma frequencies missed the measured ones by 13% in the median and were mostly too high, most of all in the magnets Fe and FeSn, at 1.7 and 2.6 times the measured."}, "notes": ["BoltzTraP2 interpolated the bands from 525 irreducible k-points. The sums over the Fermi surface are at 300 K, without spin–orbit coupling. The plasma frequency is Drude's, unscreened. All electrons are taken to have one mean free path λ, which isn't calculated. Correlations that make electrons heavier are left out."], "structure": {"cell": {"a": 4.321, "c": 10.387}, "sites": [["Ca", "2a", 0, 0, 0], ["Ta", "2c", 0, 0.5, 0.25], ["V", "2d", 0, 0.5, 0.75], ["Ir", "4e", 0, 0, 0.3748]], "relaxed_in": "r²SCAN", "starting_structure": "a calculated one from the Alexandria database"}, "values": {"plasma_frequency_eV": 3.24, "rms_fermi_velocity_1e5_m_per_s": 3.36, "resistivity_times_mean_free_path_1e-16_ohm_m2": 17.1, "lowest_plasma_frequency_eV": 3.23, "highest_plasma_frequency_eV": 3.26, "resistivity_times_mean_free_path_along_best_axis_1e-16_ohm_m2": 14.5, "resistivity_times_mean_free_path_along_worst_axis_1e-16_ohm_m2": 18.9}, "ground_state": {"method": "r²SCAN", "program": "dft", "energy_above_hull_meV_per_atom": 77, "magnetic_order": "none"}, "notes_on_the_results": {"notes": ["The plasma frequency is 3.23 eV in the ab plane and 3.26 along c, with a root mean square of 3.24. On their own k-mesh, these sums have 0.69 states per eV and atom at the Fermi level.", "The resistivity times λ is 18.9 × 10⁻¹⁶ Ω m² in the ab plane and 14.5 along c, with a harmonic mean of 17.1."]}, "run_times": {"this_property": ["r²SCAN single point with band energies, 4 runs (5 atoms, 512 k-points): from 15 s (bands at 89 k-points) to 34 s (bands at 320 k-points) on 4 vCPUs (AMD EPYC), summing to 1.8 min.", "r²SCAN single point with band energies (5 atoms, 512 k-points, bands at 525 k-points): 10 s on 16 vCPUs (AMD EPYC).", "BoltzTraP2, band interpolation and Boltzmann transport, 3 runs (5 atoms, 4 bands): from 4 s (89 irreducible k-points) to 5 s (525 irreducible k-points) on 4 vCPUs (Intel Xeon), summing to 14 s.", "Together these used 11 vCPU-minutes."]}}